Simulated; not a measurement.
{"film": "amorphous In–Ga–Zn oxide (In:Ga:Zn = 1:1:4)", "defect": "an oxygen vacancy", "method": "Plane-wave PAW DFT in VASP 6.6.1, with the potentials In_d, Ga_d_GW, Zn, O and H, at 450 eV, in a periodic amorphous cell of about 72 metal atoms, made self-consistent at the one k-point (¼, ¼, ¼). Each run begins with a rough one in PBEsol, which in a charged cell gives a BRMIX warning, as it starts from neutral atoms. Every run is a single point at a structure that r²SCAN relaxed in our DFT code, in a cell that a learned potential had quenched. A defect's structure is a minimum from a search about one site. It needn't be the lowest there, nor its charge the stable one. The cell has one defect for about 100 O, and a uniform background cancels any charge. Its O are matched to the perfect film's by the least movement, which also names any vacant site, and a distance from the defect is from the nearest of that site and its H. r²SCAN and LAK are meta-GGAs, and HSE06 is a screened hybrid. A quadrupole coupling, as NMR sees it, is C_Q = eQV_zz/h, where V_zz is the largest principal value in size of the electric field gradient at the nucleus, with the atoms at rest and no spin. η is that tensor's asymmetry, from 0 to 1, and near 1 the sign of C_Q means little. Q is 2.85783 for ²H, −25.58 for ¹⁷O, 772 for ¹¹⁵In, 107 for ⁷¹Ga and 122 for ⁶⁷Zn, in mb (Pyykkö, Mol. Phys. 116, 1328, 2018), the last good to 8%. The cores are frozen, so their polarisation is left out. The atoms described are any H, any hydroxyl's O, the nearest metal to any H on metal and, where electrons are trapped, the nearby metal or pair of metals whose spheres gain most s electrons in r²SCAN. Beside an H, those must also match the metals that hold the electrons in our DFT code. If that leaves no O or no metal, the most changed one is added, which is that within 4 Å whose 1s level the defect moves most, up or down. In, Ga and Zn count as bonded to O within 2.65, 2.35 and 2.5 Å, and to H within 2.45, 2.2 and 2.25, and H to O within 1.3.", "film's_making": "The film is modelled by 6 cubic, periodic and stoichiometric cells of 156 atoms, with no surface and no hydrogen of their own. A learned potential cooled each from a melt, at 10 K/ps from 1,900 to 700 K, at no pressure. 2 more of this film's cells were dropped for beginning to crystallise. r²SCAN relaxed the cells to zero pressure, though a cube keeps a shear stress of about 1 GPa, and aged them: it put a vacancy (neutral, and +2) or a proton at each O, or a hydride beside each metal atom, relaxed, undid that and relaxed again, and kept any form that was over 0.04 eV lower with no O–O or metal–metal bond. A wider search can still find lower ones. A sputtered or ALD film isn't made so, and its structure may differ.", "known_errors": "Against PySCF's r²SCAN with all electrons in 11 small molecules, the gradients at In, Ga and Zn were on average 10 to 12% too small with the usual potentials, and 2 to 4% with semicore ones, which free the next s and p shells. With either they were about 4% too small at O, and 3% too large at H. In four cells of amorphous InGaZnO₄, semicore potentials raised In's by 10%, Ga's by 9% and Zn's by 4%. No value here is corrected for that. In five defects' cells with the usual potentials, a cutoff of 600 eV or four k-points moved an element's in r²SCAN by under 1% on average. No larger cell was tried, and no second code has repeated a film.", "lab_check": "Against seven measured couplings of Zn, Ga and O in crystalline oxides and hydroxides, r²SCAN's median miss was 20%, which misses our bar of 15%, LAK's 20% and HSE06's 18%. r²SCAN's were 20 to 26% too small at three Ga, 43% at the one Zn, and up to 17% too large at three O. With semicore potentials, which we tried afterwards, its median miss was 18%. We found none at In or H, or in a film.", "series": "Quadrupole couplings: oxygen vacancies in amorphous In–Ga–Zn oxide (In:Ga:Zn = 1:1:4)", "cell": {"name": "cell 1, site 131", "atoms_with_no_defect": "In12 Ga12 Zn48 O84", "side_Å": 12.49, "film's_density_g/cm³": 5.7}, "charge": "0", "metals_about_the_vacant_site_in_the_perfect_film": "Zn4", "atoms_within_4_Å_of_the_defect_or_described_below,_by_their_numbers_in_this_cell,_xyz_in_Å": "the vacant site: 0.00 0.00 0.00; Zn 70: 0.16 0.89 -1.18; Zn 33: -0.90 -1.48 -0.27; Zn 24: -1.40 0.58 1.08; O 113: 0.61 -2.79 -0.62; O 126: 1.51 2.39 -0.73; O 97: 1.43 0.09 -2.63; O 89: -1.20 2.51 1.43; O 149: -1.21 2.24 -1.89; Zn 26: 0.69 2.96 1.01; O 87: -1.18 0.09 3.01; O 143: 1.65 1.72 2.23; O 88: -1.45 -2.63 1.32; Zn 55: 3.00 0.86 1.20; O 108: -3.38 0.40 0.71; O 90: -2.44 -2.07 -1.38; In 10: 1.86 -1.92 -2.33; O 106: 3.51 0.08 -0.48; Zn 64: 2.84 1.37 -1.78; Zn 27: -1.66 3.25 -0.30; Zn 63: 0.59 0.88 3.55; Zn 57: -1.25 -1.83 3.11; O 72: 3.09 -1.03 2.03", "nuclei": [{"nucleus": "¹⁷O of atom 149", "is": "the most changed O within 4 Å", "neighbours_(and_how_many_O_each_metal_has)": "Ga at 1.90 Å (4 O), Zn at 1.94 Å (4 O), Zn at 1.98 Å (3 O), Zn at 2.05 Å (3 O)", "from_the_defect_Å": 3.17, "in_the_perfect_film": "Ga at 1.91 Å (4 O), Zn at 1.93 Å (4 O), Zn at 1.95 Å (4 O), Zn at 2.00 Å (3 O)", "moved_from_there_Å": 0.07, "in_the_perfect_film_in_r²SCAN": {"C_Q_MHz": 2.05, "η": 0.31}, "C_Q_MHz": {"r²SCAN": -2.12, "LAK": -2.03, "HSE06": -2.21}, "η": {"r²SCAN": 0.9, "LAK": 0.96, "HSE06": 0.82}}, {"nucleus": "⁶⁷Zn of atom 33", "is": "a metal with a share of the trapped electrons", "neighbours": "O at 1.98, 2.03 and 2.03 Å; nearest metal Zn at 2.52 Å", "from_the_defect_Å": 1.76, "in_the_perfect_film": "O at 1.94, 1.97, 1.97 and 1.99 Å; nearest metal Zn at 2.85 Å", "moved_from_there_Å": 0.25, "s_electrons_gained_in_r²SCAN": 0.05, "in_the_perfect_film_in_r²SCAN": {"C_Q_MHz": 14.8, "η": 0.79}, "C_Q_MHz": {"r²SCAN": 12.0, "LAK": 12.7, "HSE06": 12.7}, "η": {"r²SCAN": 0.46, "LAK": 0.53, "HSE06": 0.57}}, {"nucleus": "⁶⁷Zn of atom 24", "is": "a metal with a share of the trapped electrons", "neighbours": "O at 1.98, 2.00 and 2.02 Å; nearest metal Zn at 2.52 Å", "from_the_defect_Å": 1.86, "in_the_perfect_film": "O at 1.95, 1.97, 1.98 and 1.99 Å; nearest metal Zn at 2.85 Å", "moved_from_there_Å": 0.17, "s_electrons_gained_in_r²SCAN": 0.05, "in_the_perfect_film_in_r²SCAN": {"C_Q_MHz": 2.8, "η": 0.41}, "C_Q_MHz": {"r²SCAN": -8.1, "LAK": -8.5, "HSE06": -8.5}, "η": {"r²SCAN": 0.2, "LAK": 0.2, "HSE06": 0.19}}], "other_atoms_within_4_Å": {"columns": "the atom (and its neighbours), its distance from the defect in Å, C_Q in MHz in the perfect film in r²SCAN, the same here in r²SCAN, LAK and HSE06, and η here in r²SCAN", "rows": ["Zn 70 (3 O, was 4 O) 1.48 11.5 11.4 12.0 11.9 0.67", "O 113 (In3Zn) 2.92 -2.28 3.18 3.01 3.37 0.55", "O 126 (InZn3) 2.92 3.49 4.22 4.02 4.35 0.15", "O 97 (InZn3) 2.99 3.72 4.00 3.83 4.16 0.32", "O 89 (Zn4) 3.13 -2.15 -2.39 -2.29 -2.46 0.36", "Zn 26 (5 O) 3.20 6.0 -3.7 -3.8 -3.9 0.45", "O 87 (Zn4) 3.23 -1.72 -1.85 -1.76 -1.88 0.77", "O 143 (InZn3) 3.27 2.79 -1.78 -1.73 -1.77 0.73", "O 88 (InZn3) 3.28 2.51 2.10 2.08 2.09 0.57", "Zn 55 (4 O) 3.34 19.6 -34.3 -34.8 -35.9 0.77", "O 108 (Zn4) 3.47 2.04 1.33 -1.13 1.44 0.90", "O 90 (InZn3) 3.48 2.63 3.12 2.90 3.25 0.39", "In 10 (5 O, was 6 O) 3.54 -230 -185 -184 -196 0.63", "O 106 (Zn4, was InZn3) 3.54 -2.68 -1.48 -1.54 -1.49 0.34", "Zn 64 (4 O) 3.62 -23.8 -22.1 -22.3 -23.0 0.91", "Zn 27 (4 O) 3.66 15.0 10.5 11.0 10.7 0.88", "Zn 63 (4 O) 3.70 -13.9 -13.8 -14.0 -14.2 0.91", "Zn 57 (4 O) 3.82 23.1 22.5 23.0 23.1 0.59", "O 72 (GaZn3) 3.84 -1.94 -2.62 -2.44 -2.77 0.65"]}, "run_times": ["r²SCAN ground state, with core levels and field gradients, in VASP, 2 runs (155 to 156 atoms): 591 to 739 s each on 16 vCPUs (AMD EPYC).", "LAK ground state, with core levels and field gradients, in VASP (155 atoms): 535 s on 16 vCPUs (AMD EPYC).", "HSE06 ground state, with core levels and field gradients, in VASP (155 atoms): 3,541 s on 16 vCPUs (AMD EPYC)."]}